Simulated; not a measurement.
{"formula": "Rb2NaHoF6", "space_group": "I4/m", "property": "point defect", "of": {"defect": "Ba on Rb's site"}, "method": {"name": "r²SCAN supercell at one k-point, searched from several starting structures in PBEsol, corrected for its size, and set against HSE06's band edges", "program": "VASP 6.6.1, with our DFT code for the band edges and the permittivity, and pydefect 0.10.1 for the correction"}, "notes": ["Charges from +1 to −1 were calculated, in a supercell of 60 atoms whose images lie 10.8 Å apart. There, at one mean-value k-point, away from Γ, VASP relaxed eleven defect structures with PBEsol, and then, with r²SCAN, the best at each charge that the defect held. A relaxation stops, often at its first step in the second functional, once it is predicted to gain under 4 meV more in the first or 8 meV in the second, and that gain is counted. One that runs out of steps may have up to 50 meV left. The size correction (after Kumagai and Oba) uses a static permittivity of 8.1 to 9.1 by axis.", "Aligned by the mean electrostatic potential, HSE06's valence-band top lies 1.04 eV below r²SCAN's, and its conduction-band bottom 0.18 eV above r²SCAN's, whose gap is 7.67 eV with the supercell's settings. The 4f electrons of Ho are held in the core, so any band edge, level or trapping that they would bring is left out. Unless it is said below, a deep level stays put while those edges move, so its depth changes by that edge's shift.", "The remaining notes are on the crystal's structure and ground state.", "Ho is calculated as trivalent, with its 4f electrons held in the core, so their moment and levels are left out. Its PAW file is pslibrary's, regenerated with an added f projector that was set by agreement with VASP.", "The gap in r²SCAN is usually too narrow, but the 4f levels that are left out, above all Pr's and Tb's, can really lie inside a wide gap, and make the real one narrower still."], "caution": "Some of these results are doubtful; see the notes after them.", "values": {"host_band_gap_eV": 8.89, "stable_charges": [1, 0], "further_charges_may_be_stable": true, "transition_levels": [{"charges": "+1/0", "above_valence_band_eV": 7.89, "below_conduction_band_eV": 1.0, "kind": "electron localised at the defect"}], "formation_energy_with_fermi_level_at_valence_band_top_eV": {"+1": -6.81, "0": 1.08}, "formation_energy_with_fermi_level_in_mid_gap_eV": -2.37, "growth_for_these_energies": {"favours_the_defect": "most", "chemical_potentials_from_elements_at_0_K_eV": {"Ba": -0.83, "Rb": 0.0}, "in_equilibrium_with": ["elemental Rb", "solid NaF from the Materials Project", "solid NaHoF₄ (structure by analogy)", "solid Ba₄Ho₃F₁₇ (structure by analogy)"]}, "unpaired_electrons": {"+1": 0, "0": 1}, "capture_of_a_carrier": {"charge_before": 0, "captures": "hole", "zero_phonon_line_eV": 7.89, "relaxation_energy_eV": 2.01, "mean_phonon_energy_meV": 30, "huang_rhys_factor": 67.3, "classical_barrier_to_nonradiative_capture_eV": 4.3, "emission_peak_if_radiative_eV": 5.88, "emission_width_at_300_K_eV": 0.8}}, "structure": {"cell": {"a": 6.21, "c": 8.842}, "sites": [["Rb", "4d", 0, 0.5, 0.25], ["Na", "2a", 0, 0, 0], ["Ho", "2b", 0, 0, 0.5], ["F", "4e", 0, 0, 0.2569], ["F", "8h", 0.2311, 0.2824, 0]], "relaxed_in": "r²SCAN", "starting_structure": "a calculated one from the Materials Project"}, "ground_state": {"method": "r²SCAN", "program": "our DFT code", "energy_above_hull_meV_per_atom": 0, "magnetic_order_without_4f_moments": "none"}, "notes_on_the_results": {"notes": ["At the level (+1/0) the electron is localised on and around one Ho (one with 6 F neighbours). Its energy is taken from the orbital that it fills, in the distorted cell with that orbital empty, since r²SCAN would spread it out, and moves with the conduction-band bottom from r²SCAN to HSE06. It isn't known whether the defect can turn negative, since no starting structure put a second electron into the first one's distortion.", "At a charge of +1, it has 12 F at 2.86 to 3.04 Å, where Rb had 12 F at 2.96 to 3.28 Å. At a charge of 0 the defect has the localised electron. 47% of its orbital is on one Ho, with 28% on one Ba and 8% on one Rb nearby. The Ho's 6 bonds to F, of 2.14 to 2.17 Å, lengthen by between 0.02 and 0.12 Å. The Ho moves 0.37 Å relative to those neighbours.", "At a charge of 0 the defect can capture a hole from the valence-band top, which frees 7.89 eV. The atoms then move, by 6.4 amu^½ Å in mass-weighted distance, and give 2.01 eV to phonons, so the emission peaks at 5.88 eV. Of that relaxation, 0.68 eV is the correction for the cell's size, mostly for the ions' polarisation beyond it. The motion and its forces are only those within the cell. By the forces that set off that motion, the phonons' mean energy is 30 meV, and so the Huang–Rhys factor is 67. That makes the band 0.58 eV wide at half its height in the cold, and 0.80 eV at 300 K. The two states' parabolas cross 4.3 eV up, which is the classical barrier to capture without light. Any error in HSE06's gap passes into these energies. Stiff modes rule the phonons' mean energy, so the Huang–Rhys factor is a lower bound. The hole is taken from its band's edge, though by this method it first traps itself in this crystal, by 1.89 eV, which would lower the zero-phonon line by as much. In our tests in GaN, this method's emission peaks were 0.15 to 0.9 eV too low.", "At a charge of −1 the extra electrons spread widely from each of the search's usual starting structures that settled in PBEsol, whose conduction band lies too low. So four distorted starting structures were relaxed again at a k-point where that band lies 0.77 eV higher. The lowest structure that kept those electrons localised was relaxed in r²SCAN at the usual k-point, and kept them there too.", "With the Fermi level at the valence-band top, the formation energy is 11.06 eV at a charge of −1. By these runs that charge is never stable, and in a larger cell the defect may not keep it.", "F₂ is taken as no richer than at 1000 K and 1 bar, and all else is at 0 K. With the Fermi level less than 6.81 eV above the valence-band top its energy is below zero, so it would form until it had pushed the Fermi level back.", "Only the nearest neighbours are listed, so longer bonds may be left out. HSE06 often makes so wide a gap too narrow, by a few tenths of an eV or, in the widest, by over 2 eV, so levels may lie further from one edge or both than is given, and one just inside the true gap may be missed. The edges' error also passes into the formation energies of charged states, and of those with a shallow or localised carrier."], "on_the_method": {"known_error": "Twenty donors' levels were 0.15 eV from measured ones on average, but the seven deeper than 0.1 eV were 0.4 off and the worst 1.4; formation energies were 0.5 eV off for Schottky and Frenkel pairs, nearly all in halides, and a like calculation of neutral oxygen vacancies was 0.8 eV off."}}, "run_times": {"this_property": ["Our DFT code, r²SCAN single point (10 atoms, 4×4×4 k-mesh): 11 s on 4 vCPUs (Intel Xeon).", "Our DFT code, HSE06 single point with band energies (10 atoms, 3×3×3 k-mesh, bands at 3 k-points): 26 s on 16 vCPUs (Intel Xeon).", "Our DFT code, r²SCAN single point with band energies (10 atoms, 5×5×5 k-mesh, bands at 4 k-points): 11 s on 4 vCPUs (Intel Xeon).", "Our DFT code, r²SCAN DFPT Γ-point phonons, permittivity and Born charges with their ground state (10 atoms, 4×4×4 k-mesh): 1.8 min on 16 vCPUs (AMD EPYC).", "pydefect, finite-size charge corrections, 18 runs: 2 to 4 s each on 4 vCPUs (Intel Xeon), summing to 45 s.", "Its runs, timed or not, include those on the perfect crystal, and any on an element, but not those behind its hull of competing phases."]}}